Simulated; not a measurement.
{"formula": "MgCoRhSn", "space_group": "F-43m", "property": "Mössbauer parameters", "of": {"nucleus": "119Sn"}, "method": {"name": "r²SCAN", "program": "dft", "known_error": "In our tests its isomer shifts missed 27 measured ones by 0.12 mm/s on average, and its splittings were typically a quarter off, and too large for tin(II)."}, "notes": ["The parameters are for atoms at rest. Velocities are for the γ ray of 23.87 keV. The splitting has the sign of eQVzz, for the excited level's tabulated quadrupole moment Q of −132 mb (Stone, IAEA, INDC(NDS)-0833, 2021).", "The hyperfine field rests on the calculated magnetic order, leaves out its orbital and dipolar parts, and isn't given as a value. At Sb in Pd₂MnSb it was 15% too large (Phys. Rev. C 13, OSTI 7362589).", "The isomer shift is against CaSnO₃ or SnO₂, from the density at the nucleus by a straight line that is fitted to the measured shifts of 27 sites. How well it ranks similar crystals hasn't been tested.", "Spin–orbit coupling is left out, which can move the gradients at and beside Sn. In our tests it moved some heavy elements' by next to nothing, and Bi's in Bi₂Se₃ by over half.", "The gradients are those of the magnetic state, whose order, uneven filling of the orbitals or slight distortion can give a site a gradient or an asymmetry that the structure's symmetry forbids.", "The remaining notes are on the crystal's structure and ground state.", "r²SCAN puts the magnetic metals Cr, Fe and Co too low in energy beside many of their compounds, so one that has been made can seem unstable, most of all where that element is among its competing phases.", "r²SCAN can give a metal moments that are too large, or that the real one lacks, and can choose the wrong order."], "caution": "The crystal's structure or ground state is in some doubt; see the notes after the results.", "values": {"sites": {"Sn": {"isomer_shift_mm_per_s": 1.23, "quadrupole_splitting_mm_per_s": 0.07, "Vzz_1e21_V_per_m2": -0.8, "asymmetry": 0.69, "Vzz_axis": "along ⟨100⟩", "contact_hyperfine_field_T": null}}}, "structure": {"cell": {"a": 6.231}, "sites": [["Mg", "4a", 0, 0, 0], ["Co", "4c", 0.25, 0.25, 0.25], ["Rh", "4d", 0.75, 0.75, 0.75], ["Sn", "4b", 0.5, 0.5, 0.5]], "relaxed_in": "r²SCAN", "starting_structure": "a calculated one from the Open Quantum Materials Database"}, "ground_state": {"method": "r²SCAN", "program": "dft", "energy_above_hull_meV_per_atom": 60, "magnetic_order": "antiferromagnetic"}, "notes_on_the_results": {"notes": ["At Sn the calculation gives a contact hyperfine field of zero.", "By Löwdin's projections, Sn's valence shell holds 1.41 s and 3.33 p electrons, of which the p orbital along the axis of Vzz holds 1.12 electrons, and the two across it 1.11 each on average. These counts move charge from anions to cations, so they compare only between sites with like neighbours, and to about 0.03 electron. In our tests an imbalance of under 0.2 electron followed the gradient poorly. In a few test crystals an s electron was worth about +3.6 mm/s of shift, and a p electron −0.4.", "The structure's symmetry would allow no gradient at Sn, but the magnetic order, or a distortion too slight to be shown, breaks that symmetry.", "The remaining notes are on the crystal's structure and ground state.", "In its magnetic order, a distortion strains the crystal by up to 1.4%, which is averaged out in the structure that is given."]}, "run_times": {"this_property": ["r²SCAN single point with electric field gradients, 2 runs (16 atoms, spin-polarised): 55 s (392 k-points) and 69 s (800 k-points) on 16 vCPUs (AMD EPYC).", "r²SCAN single point (16 atoms, 1,024 k-points, spin-polarised): 96 s on 16 vCPUs (AMD EPYC).", "Together these used 59 vCPU-minutes."]}}